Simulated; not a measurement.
{"formula": "Ba2ZnO2F2", "space_group": "I4/mmm", "property": "lattice thermal conductivity", "of": {"temperature_K": 300}, "method": {"name": "harmonic phonons by finite displacements in r²SCAN", "program": "Our DFT code for the forces and phonopy 4.13 for the interpolation, with our own scripts for the force constants and sums", "known_error": "In our tests of r²SCAN, 11 of 136 crystals with a measured structure had an imaginary mode, and in 7 crystals whose lowest mode was at 20i to 73i cm⁻¹, VASP's lay within 9 cm⁻¹ of it."}, "notes": ["Wavevectors q are in the reciprocal axes of the conventional cell.", "The remaining notes are on the crystal's structure and ground state.", "The gap of an oxide of Zn, Cd, In or tetravalent Sn in r²SCAN is often half the real one."], "caution": "Some of these results are doubtful; see the notes after them.", "values": {"conductivity_W_per_m_K": null}, "structure": {"cell": {"a": 4.046, "c": 14.025}, "sites": [["Ba", "4e", 0, 0, 0.3725], ["Zn", "2a", 0, 0, 0], ["O", "4c", 0, 0.5, 0], ["F", "4e", 0, 0, 0.1774]], "relaxed_in": "r²SCAN", "starting_structure": "a calculated one from the Alexandria database"}, "ground_state": {"method": "r²SCAN", "program": "our DFT code", "energy_above_hull_meV_per_atom": 66, "magnetic_order": "none"}, "notes_on_the_results": {"notes": ["No conductivity was calculated, since the Boltzmann equation needs every phonon to be real.", "There are imaginary modes at 2 of the 10 wavevectors that were calculated. The lowest calculated mode is 66i cm⁻¹ at q = (1/2, 1/2, 1/2). It has 100% of its kinetic energy on O, and moves the atoms mostly perpendicular to c. O moves furthest. So the crystal would distort at 0 K, unless zero-point motion prevents it. Heat can make such a structure stable, which harmonic phonons can't show."]}, "run_times": {"this_property": ["Our DFT code, r²SCAN single point, 9 runs (7 atoms, 256 k-points): 11 to 27 s each on 4 vCPUs (Intel Xeon), summing to 3.1 min.", "Our DFT code, r²SCAN single point, 40 runs: from 5 s (14 atoms, 128 k-points) to 54 s (28 atoms, 64 k-points) on 16 vCPUs, summing to 17 min.", "Our DFT code, r²SCAN DFPT permittivity and Born charges with their ground state (7 atoms, 72 k-points, further k-points of its own for the field's response): 26 s on 4 vCPUs (Intel Xeon).", "phonopy, phonon spectrum and thermal properties from given force constants (7 atoms): 2 s on 4 vCPUs (Intel Xeon).", "phonopy, phonon density of states from given force constants (7 atoms): 2 s on 4 vCPUs (Intel Xeon).", "Together these used 4.7 vCPU-hours."]}}